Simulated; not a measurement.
{"what": "Modifying a surface, as before an etch: added O, on Si₀.₅Ge₀.₅(100)-(2×1), with one H on each dimer atom", "coverage": "24 O atoms in the cell, which is 19.6 per nm², or 3 for each (1×1) cell of the unreconstructed face", "series": "The coverage changes, through 1, 2, 4, 8, 16 and 24 in the cell.", "method": "Plane-wave PAW DFT in our DFT code, with a smooth cutoff centred on 570 eV, a Γ-centred 3×3 mesh, a dipole correction, and Gaussian smearing of 0.02 eV, extrapolated to zero. Slabs and gases were relaxed in r²SCAN+rVV10. RPBE, rev-vdW-DF2 and HSE06 are single points on the r²SCAN+rVV10 structures and lattice, and of those only rev-vdW-DF2 has dispersion. The cell keeps the untreated lattice, so a modified layer can be strained. Energies have no zero-point, thermal or spin–orbit terms, and none is a barrier. Each slab's energy had a search for lower electronic states, spin-polarised ones included (a lighter one in HSE06). Each gas is the lowest of a few shapes, in each functional's own lowest spin, which needn't be the measured ground state.", "starting_surface": "Ge₂₈H₂₄Si₂₈, over 122.5 Å². The slab was cut from the bulk crystal, with 7 atomic layers and an H-capped back. The lowest 2 layers and their H are held. The alloy is one random arrangement, with each layer half Ge and every dimer Si–Ge, whereas Ge gathers at a real face.", "search": "Basin hopping with short anneals, on the learned potentials PET-MAD-XS and PET-MAD-S (1.6), which have no spin, tried 10,544 structures, with the added atoms on the surface, in its bonds and beneath it. From the lowest, 400 more were tried on another learned potential. The lowest structures at a neighbouring coverage (after a further search) were also tried here, first on a learned potential. The structure shown was missed by this coverage's own search, and found by a further search from a neighbouring coverage's lowest. The surface's own atoms could move, but none was added or lost. A structure didn't count if a molecule had come off, if two like added atoms had bonded, if one lay among the held atoms, or if it stood over 6 Å above the starting top. In a rebuilt layer Si and Ge could change places, so its mean, and its step from a plain overlayer, can include that gain. DFT calculated 24 of them and relaxed 16, with PET-MAD-S choosing the optimiser's steps. The lowest in this cell needn't be the real surface's form, nor one that it can reach.", "known_errors": "This kind's check against measurements passed for structures, and missed for energies and levels. In r²SCAN+rVV10, 25 bond lengths of adatoms on metals, Si and Ge were off by a mean 1.3% (0.03 Å), and the commonest site was right in all 30 layers, though for I on Ni(100) the lowest structure was a rebuilt one, and not the measured overlayer. It overbound H, O, Cl and I on metals by a mean 12% of the bond to the free atom (0.41 eV in 14 cases, against a mark of 8%), and by 28% in the four with a halogen. On those 14, rev-vdW-DF2 erred by 12% and RPBE by 5%. They take the lowest calculated coverage, which can be below the measured one. In r²SCAN+rVV10, eight changes of a work function, ionisation energy or electron affinity were off by a mean 38% (0.51 eV, against a mark of 25%), and 11 of 12 measured signs were right. The largest error was 87% (2.6 eV), for O on diamond, where the search found a rebuilt layer that the real surface needn't have. No binding energy was checked on a semiconductor. Against nine measured enthalpies of reactions among main-group gases, the bare electronic energies were off by a mean 2% (0.16 eV) in r²SCAN+rVV10, 8% in RPBE, 5% in rev-vdW-DF2 and 2% in HSE06. Against four of tungsten's fluorides, which also lack spin–orbit coupling, r²SCAN+rVV10 overbound by a mean 7% (0.9 eV). Removal energies haven't been checked against measurements, and aren't etch rates. They can jump by several eV between coverages, with how well the hole heals. Of about 1,600 whose remaining atoms another calculation also reached, a fifth were over 10% lower with the rest in its lowest known form. RPBE's removal energies can be far below the others'. In one test each on Si, TiN and HfO₂, relaxing the slabs in RPBE at its own volume raised them by 1, 5 and 19% (up to 0.65 eV), which closed under a fifth of that difference. A second search, twice as hard and from another seed, ended over 0.05 eV a cell above or below the first in 3 of 78 plain overlayers, and in 33 of 76 rebuilt layers. Those 33 differed by a median 3% of the mean reaction energy (0.04 eV), and four by over 10%. On the same structures and one k-point, VASP differed from our DFT code by a mean 0.7% in both 173 reaction energies (0.01 eV) and 100 removal energies (0.03 eV). Lower structures can still have been missed. A rebuilt layer's shift of levels depends on the structure that its search ended in, which all the methods share. In 76 such layers a second search moved it by a mean 22% (0.24 eV) in r²SCAN+rVV10, and by up to 2 eV, with a change of sign. It moved 78 plain overlayers' shifts by a mean 4%, and seven of those by 0.05 to 0.5 eV.", "lowest_structure_in_r²SCAN+rVV10": "Back bonds broken in the cell: 25. Added atoms that lie beneath a neighbour: 10. Atoms other than H, N, O, S and halogens that lie over 1.2 Å from the starting places that they best match: 5 Ge (up to 3.6 Å; 1 lifted by over 1.5 Å, and at most 1.6) and 6 Si (up to 3.7 Å; 4 lifted by over 1.5 Å, and at most 2.4). With so many moved, another matching of the atoms could give far fewer broken and new bonds. New bonds among the surface's own atoms: 2 Ge–Si and 2 Ge–Ge.", "reaction_energies_eV (negative is downhill)": [{"reaction": "1/2 O₂(g) → O(surface)", "mean_from_the_starting_surface": {"r²SCAN+rVV10": -3.87, "RPBE": -3.3, "rev-vdW-DF2": -3.72, "HSE06": -3.69}, "methods_on_its_sign": "they agree", "mean_from_16_to_24_in_the_cell": {"r²SCAN+rVV10": -3.68, "RPBE": -3.15, "rev-vdW-DF2": -3.57, "HSE06": -3.52}}, {"reaction": "O(g) → O(surface)", "mean_from_the_starting_surface": {"r²SCAN+rVV10": -6.71, "RPBE": -6.19, "rev-vdW-DF2": -6.8, "HSE06": -6.4}, "methods_on_its_sign": "they agree"}, {"reaction": "H₂O(g) → O(surface) + H₂(g)", "mean_from_the_starting_surface": {"r²SCAN+rVV10": -1.39, "RPBE": -0.93, "rev-vdW-DF2": -1.29, "HSE06": -1.07}, "methods_on_its_sign": "they agree"}], "taking_off_an_atom": {"about": "The energy to take one atom of the surface into the gas, alone or with ligands from within 5 Å. PET-MAD-S ranked up to 12 unlike atoms that have enough within that reach, mostly with only their own and the nearest others, and DFT relaxed what the easiest of those left behind. That had no further search, so each value is an upper bound on its reaction's energy in this cell. A lone atom was taken from a modified site. Bonds and moves are net changes, since a like atom can drop into the hole. Only these products were tried.", "from_this_surface": [{"leaves_as": "Si(g)", "its_unpaired_electrons_in_r²SCAN+rVV10": 2, "energy_eV": {"r²SCAN+rVV10": 8.29, "RPBE": 7.18, "rev-vdW-DF2": 7.89, "HSE06": 8.0}, "methods_on_the_sign": "they agree", "bonds_cut": {"Si–O": 4}, "net_bonds_gained_by_the_rest": {"Si–O": 3, "Ge–O": 1, "Si–Si": -1}, "atoms_tried": 8, "largest_move_of_the_rest_Å": 1.68}, {"leaves_as": "GeH₂(g)", "its_unpaired_electrons_in_r²SCAN+rVV10": 0, "energy_eV": {"r²SCAN+rVV10": 3.13, "RPBE": 2.2, "rev-vdW-DF2": 2.81, "HSE06": 2.75}, "methods_on_the_sign": "they agree", "bonds_cut": {"Ge–Ge": 1, "Ge–O": 1}, "net_bonds_gained_by_the_rest": {"Ge–O": 1}, "its_ligands": "It had 2 of its 2 ligands already.", "atoms_tried": 6, "largest_move_of_the_rest_Å": 2.38}, {"leaves_as": "SiO(g)", "its_unpaired_electrons_in_r²SCAN+rVV10": 0, "energy_eV": {"r²SCAN+rVV10": 5.91, "RPBE": 3.83, "rev-vdW-DF2": 4.86, "HSE06": 5.44}, "methods_on_the_sign": "they agree", "bonds_cut": {"Ge–Si": 2, "Si–O": 2}, "net_bonds_gained_by_the_rest": {"Si–O": 1}, "its_ligands": "It had 1 of its 1 ligand already.", "atoms_tried": 8, "largest_move_of_the_rest_Å": 2.05}, {"leaves_as": "GeO(g)", "its_unpaired_electrons_in_r²SCAN+rVV10": 0, "energy_eV": {"r²SCAN+rVV10": 4.91, "RPBE": 3.6, "rev-vdW-DF2": 4.32, "HSE06": 4.61}, "methods_on_the_sign": "they agree", "bonds_cut": {"Ge–Si": 1, "Ge–Ge": 1, "Ge–O": 1, "Si–O": 1, "O–H": 1}, "net_bonds_gained_by_the_rest": {"Ge–Si": 1, "O–H": 1}, "its_ligands": "It had 1 of its 1 ligand, but by the net change it left 1 of those behind, and took 1 from other atoms.", "atoms_tried": 6, "largest_move_of_the_rest_Å": 3.9}], "from_the_starting_surface": [{"leaves_as": "SiH(g)", "its_unpaired_electrons_in_r²SCAN+rVV10": 1, "energy_eV": {"r²SCAN+rVV10": 6.18, "RPBE": 5.19, "rev-vdW-DF2": 5.57, "HSE06": 5.98}, "methods_on_the_sign": "they agree", "bonds_cut": {"Ge–Si": 2, "Si–Si": 1, "Si–H": 1, "Ge–H": 1}, "net_bonds_gained_by_the_rest": {"Si–H": 1}, "its_ligands": "It had 1 of its 1 ligand, but by the net change it left 1 of those behind, and took 1 from other atoms.", "atoms_tried": 10, "largest_move_of_the_rest_Å": 1.93}, {"leaves_as": "GeH(g)", "its_unpaired_electrons_in_r²SCAN+rVV10": 1, "energy_eV": {"r²SCAN+rVV10": 5.93, "RPBE": 4.78, "rev-vdW-DF2": 5.34, "HSE06": 5.79}, "methods_on_the_sign": "they agree", "bonds_cut": {"Ge–Ge": 2, "Ge–Si": 1}, "its_ligands": "It had 1 of its 1 ligand already.", "atoms_tried": 10, "largest_move_of_the_rest_Å": 1.14, "with_the_rest_in_its_lowest_known_form": {"about": "Another calculation reached a lower structure of the remaining atoms, from another starting surface on the same held atoms. Getting there from this one may take several hops, which weren't calculated.", "energy_eV": {"r²SCAN+rVV10": 5.74, "RPBE": 4.57, "rev-vdW-DF2": 5.11, "HSE06": 5.59}}}]}, "the_modified_layer": {"about": "All in r²SCAN+rVV10, as means over each group. For the surface's own atoms, two numbers are the values before and after the modification. Bonds are judged by distance. A back bond joins two of the starting surface's atoms, other than H and terminal groups, and counts as broken once it's 25% longer or another atom has gone into it. ICOHP (more negative for a stronger covalent bond, and not a bond energy) and the bond order ICOBI come from our DFT code's own, still provisional projection, and compare only between bonds of the same elements. Bader's charges are left out where their basins are in doubt. Löwdin's depend on the projection, and show only trends.", "added_atoms": [{"atoms": "9 O, bonded to 2 Si, with at least one of those over 0.6 Å above it", "height_over_those_Å": 0.04, "Bader_charge_e": -1.69, "Löwdin_charge_e": -0.81, "O–Si": {"length_Å": 1.631, "range_Å": [1.59, 1.68], "ICOHP_eV": -8.65, "ICOBI": 0.74}}, {"atoms": "5 O, bonded to 1 H and 1 Si", "height_over_those_Å": 0.49, "Bader_charge_e": -1.46, "Löwdin_charge_e": -0.76, "O–Si": {"length_Å": 1.622, "ICOHP_eV": -9.16, "ICOBI": 0.8}, "O–H": {"length_Å": 0.967, "ICOHP_eV": -9.27, "ICOBI": 0.77}}, {"atoms": "5 O, bonded to 2 Si", "height_over_those_Å": 0.19, "Bader_charge_e": -1.69, "Löwdin_charge_e": -0.82, "O–Si": {"length_Å": 1.625, "ICOHP_eV": -8.82, "ICOBI": 0.75}}, {"atoms": "4 O, bonded to 1 Ge and 1 Si", "height_over_those_Å": 0.26, "Bader_charge_e": -1.51, "Löwdin_charge_e": -0.79, "O–Si": {"length_Å": 1.606, "ICOHP_eV": -9.61, "ICOBI": 0.83}, "O–Ge": {"length_Å": 1.824, "ICOHP_eV": -6.48, "ICOBI": 0.73}}, {"atoms": "1 O, bonded to 1 Ge and 1 Si, with at least one of those over 0.6 Å above it", "height_over_those_Å": 0.17, "Bader_charge_e": -1.47, "Löwdin_charge_e": -0.76, "O–Ge": {"length_Å": 1.77, "ICOHP_eV": -7.36, "ICOBI": 0.85}, "O–Si": {"length_Å": 1.624, "ICOHP_eV": -9.05, "ICOBI": 0.76}}], "lowest_and_highest_added_atom_over_the_starting_top_Å": [-4.21, 1.63], "mean_distance_to_the_nearest_like_added_atom_Å": {"O": 2.59}, "the_surface's_atoms": [{"atoms": "2 Ge, bonded to 1 O of the added atoms", "rise_Å": 0.52, "Bader_charge_e": [-0.03, 1.02], "change_of_Löwdin_charge_e": 0.7, "back_bonds_an_atom": {"before": 3.5, "kept": 1.0, "broken": 2.5, "new": {"Ge": 0.5}}, "kept_back_bonds": {"to": "Ge, Si", "length_Å": [2.422, 2.434], "ICOHP_eV": [-5.18, -5.32], "ICOBI": [0.909, 0.879]}}, {"atoms": "1 lifted Ge, bonded to 1 O of the added atoms", "rise_Å": 1.61, "Bader_charge_e": [0.14, 0.91], "change_of_Löwdin_charge_e": 0.48, "back_bonds_an_atom": {"before": 3.0, "kept": 1.0, "broken": 2.0}, "kept_back_bonds": {"to": "Ge", "length_Å": [2.445, 2.82], "ICOHP_eV": [-5.21, -2.93], "ICOBI": [0.909, 0.651]}}, {"atoms": "1 Ge, bonded to 2 O of the added atoms", "rise_Å": 1.07, "Bader_charge_e": [0.14, 1.15], "change_of_Löwdin_charge_e": 0.72, "back_bonds_an_atom": {"before": 3.0, "kept": 1.0, "broken": 2.0}, "kept_back_bonds": {"to": "Ge", "length_Å": [2.442, 2.521], "ICOHP_eV": [-5.22, -4.61], "ICOBI": [0.91, 0.759]}}, {"atoms": "3 Si, bonded to 1 O of the added atoms", "rise_Å": -0.06, "Bader_charge_e": [0.18, 1.08], "change_of_Löwdin_charge_e": 0.55, "back_bonds_an_atom": {"before": 4.0, "kept": 2.7, "broken": 1.3, "new": {"Ge": 0.3}}, "kept_back_bonds": {"to": "Ge, Si", "length_Å": [2.411, 2.377], "ICOHP_eV": [-5.32, -5.58], "ICOBI": [0.906, 0.884]}}, {"atoms": "2 Si, bonded to 2 O of the added atoms", "rise_Å": 0.0, "Bader_charge_e": [0.18, 1.86], "change_of_Löwdin_charge_e": 1.05, "back_bonds_an_atom": {"before": 4.0, "kept": 2.0, "broken": 2.0}, "kept_back_bonds": {"to": "Ge, Si", "length_Å": [2.373, 2.371], "ICOHP_eV": [-5.5, -5.67], "ICOBI": [0.912, 0.844]}}, {"atoms": "1 lifted Si, bonded to 3 O of the added atoms", "rise_Å": 1.74, "Bader_charge_e": [0.09, 2.68], "change_of_Löwdin_charge_e": 1.49, "back_bonds_an_atom": {"before": 4.0, "kept": 1.0, "broken": 3.0}, "kept_back_bonds": {"to": "Ge", "length_Å": [2.407, 2.384], "ICOHP_eV": [-5.27, -5.71], "ICOBI": [0.92, 0.807]}}, {"atoms": "4 Si, bonded to 4 O of the added atoms", "rise_Å": 0.98, "Bader_charge_e": [0.46, 3.35], "change_of_Löwdin_charge_e": 1.7, "back_bonds_an_atom": {"before": 3.5, "kept": 0.0, "broken": 3.5}}, {"atoms": "3 lifted Si, bonded to 4 O of the added atoms", "rise_Å": 1.91, "Bader_charge_e": [0.63, 3.34], "change_of_Löwdin_charge_e": 1.67, "back_bonds_an_atom": {"before": 3.3, "kept": 0.0, "broken": 3.3}}], "broken_back_bonds_in_the_cell": 25}, "levels_eV": {"about": "The edges are the highest filled and lowest empty levels on the mesh, from the vacuum over the top face. The whole slab's are often states of its untreated back, so the upper half's take only levels with a third or more of their weight above about the starting slab's middle, and can jump by 1 eV or more as a level crosses that share. They are a thin slab's, which may be surface states, and aren't the bulk's ionisation energy or electron affinity.", "edges": {"r²SCAN+rVV10": {"before": {"whole_slab": [-5.04, -3.58], "upper_half": [-5.04, -3.58]}, "after": {"whole_slab": [-5.3, -4.12], "upper_half": [-5.3, -4.12]}}, "HSE06": {"before": {"whole_slab": [-5.24, -3.4], "upper_half": [-5.24, -3.4]}, "after": {"whole_slab": [-5.53, -3.91], "upper_half": [-5.53, -3.91]}}}, "rise_of_the_vacuum_level_over_the_held_atoms'_potential": {"r²SCAN+rVV10": 0.42, "RPBE": 0.31, "rev-vdW-DF2": 0.35, "HSE06": 0.48}}, "other_structures": {"others_that_r²SCAN+rVV10_relaxed_to_within_0.01_to_0.2_eV_a_cell": 1, "some_with_other_sites_or_bonds (which needn't be the next lowest)": [{"r²SCAN+rVV10_energy_above_this_one_eV_a_cell": 2.18, "added_atoms": "7 O bonded to 1 Ge and 1 Si; 7 O bonded to 2 Si, with at least one of those over 0.6 Å above it; 5 O bonded to 2 Si; 3 O bonded to 1 Ge and 1 Si, with at least one of those over 0.6 Å above it; 1 O bonded to 1 Ge and 2 Si, with at least one of those over 0.6 Å above it; 1 O bonded to 1 H and 1 Si. Broken bonds of the surface's own: 26. New ones: 2."}, {"r²SCAN+rVV10_energy_above_this_one_eV_a_cell": 2.26, "added_atoms": "7 O bonded to 2 Si; 6 O bonded to 1 Ge and 1 Si; 6 O bonded to 2 Si, with at least one of those over 0.6 Å above it; 4 O bonded to 1 Ge and 1 Si, with at least one of those over 0.6 Å above it; 1 O bonded to 1 H and 1 Si. Broken bonds of the surface's own: 26. New ones: 1."}]}, "structure": {"about": "Relaxed in r²SCAN+rVV10, in Cartesian Å, and without its 32 deepest atoms.", "cell": [[11.067, 0.0, 0.0], [0.0, 11.067, 0.0], [0.0, 0.0, 30.0]], "added": ["O 4.65 8.91 14.23", "O 9.69 4.73 13.97", "O 3.59 0.37 13.75", "O 10.12 9.86 13.45", "O 0.88 3.18 13.32", "O 4.91 6.57 13.00", "O 10.97 6.86 12.93", "O 5.32 2.12 12.74", "O 8.36 6.70 12.72", "O 0.80 0.58 12.65", "O 6.54 8.54 12.36", "O 1.33 9.08 12.26", "O 2.78 2.10 11.91", "O 4.02 8.65 11.64", "O 9.79 4.91 11.43", "O 4.52 0.17 11.26", "O 10.50 10.42 10.86", "O 8.73 8.48 10.82", "O 0.39 2.51 10.80", "O 2.88 10.03 9.63", "O 5.37 9.43 9.54", "O 1.81 1.26 9.05", "O 10.31 1.59 8.57", "O 0.69 3.60 8.40"], "others": ["H 9.67 5.04 14.88", "H 4.34 9.83 14.18", "H 2.64 0.16 13.80", "H 10.04 8.92 13.65", "H 0.00 3.51 13.54", "H 7.87 2.70 12.93", "H 7.23 0.24 12.91", "Si 5.02 8.17 12.86", "Si 9.74 5.84 12.76", "Ge 3.60 5.35 12.75", "Si 4.04 1.22 12.42", "Si 0.16 10.19 12.31", "Ge 7.00 1.61 12.29", "Ge 1.54 7.26 12.19", "Si 1.17 2.09 12.18", "Si 7.60 7.59 11.59", "Si 4.19 9.83 10.56", "Ge 4.57 4.77 10.17", "Si 9.53 9.55 9.88", "Ge 7.20 1.72 9.87", "Ge 6.55 6.38 9.83", "Ge 10.26 5.27 9.77", "Ge 1.14 6.80 9.75", "H 8.36 2.74 9.74", "Si 0.55 2.21 9.23", "Ge 5.45 2.90 8.69", "Ge 8.08 10.90 8.57", "Ge 2.92 5.64 8.53", "Si 5.74 8.20 8.49", "Si 8.26 5.50 8.39", "Ge 10.95 8.36 8.39", "Si 2.57 11.05 8.38", "Si 9.51 1.12 7.22", "Ge 4.19 1.33 7.20", "Si 6.89 4.07 7.14", "Ge 4.16 7.09 7.14", "Si 1.57 4.28 7.13", "Si 1.28 9.70 7.02", "Ge 6.89 9.56 6.99", "Ge 9.62 6.90 6.97", "Ge 8.33 2.72 5.82", "Ge 5.55 5.55 5.77", "Si 2.78 2.74 5.75", "Si 5.54 11.06 5.72", "Si 0.07 5.51 5.72", "Ge 11.02 0.06 5.72", "Ge 2.70 8.34 5.70", "Si 8.30 8.28 5.61"]}, "run_times": ["r²SCAN+rVV10 relaxation of the starting surface in our DFT code, with other functionals' single points (80 atoms): 508 s on 16 vCPUs (AMD EPYC).", "r²SCAN+rVV10 relaxations of a gas in our DFT code, with other functionals' single points, 10 runs (1 to 3 atoms): 29 to 800 s each on 8 vCPUs (AMD EPYC).", "relaxations with the treatment undone, on the learned potential PET-MAD-S (1.6): 32 s on 16 vCPUs (Intel Xeon 6975P-C).", "r²SCAN+rVV10 relaxations of the surfaces that products leave behind, in our DFT code, with other functionals' single points, 2 runs (78 atoms): 1,415 to 5,459 s each on 16 vCPUs (AMD EPYC).", "HSE06 single points in our DFT code, from r²SCAN+rVV10's states (80 atoms): 94 s on one H200.", "HSE06 single points in our DFT code, from r²SCAN+rVV10's states, 2 runs (78 to 104 atoms): 52 to 185 s each on one H100.", "basin hopping on the learned potentials PET-MAD-XS and PET-MAD-S (1.6), 4 runs (104 atoms): 1,768 to 4,224 s each on 16 vCPUs (AMD EPYC, Intel Xeon).", "random changes to structures, with no calculation, 2 runs: 8 to 9 s each on 4 vCPUs (AMD EPYC).", "relaxations with a learned potential, and not DFT, 4 runs (104 atoms): 1 to 21 s each on one shared H100.", "r²SCAN+rVV10 relaxations of a coverage's candidates in our DFT code, with other functionals' single points, 2 runs (104 atoms): 1,362 to 6,784 s each on 16 vCPUs (AMD EPYC, Intel Xeon).", "r²SCAN+rVV10 relaxations of the surfaces that products leave behind, in our DFT code, with other functionals' single points (102 atoms): 7,713 s on 32 vCPUs (Intel Xeon 6975P-C).", "a look for atoms to remove, on the learned potential PET-MAD-S (1.6): 103 s on 32 vCPUs (AMD EPYC 9755)."]}